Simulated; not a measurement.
{"formula": "Pb2Ti3O8", "space_group": "C2/m", "property": "point defect", "of": {"defect": "Cr on Ti's site", "site": ["Ti", "4h", 0, 0.2591, 0.5]}, "method": {"name": "HSE06 supercell at one k-point, with the atoms held where r²SCAN+rVV10 left them after a search in PBEsol, and corrected for its size", "program": "VASP 6.6.1, with our DFT code for the band gap and the permittivities, and pydefect 0.10.1 for the correction", "known_error": "Twelve levels of V to Ni in five semiconductors, none an oxide or halide, lay 0.2 eV too near the valence band on average and up to 0.75."}, "notes": ["Charges from +2 to −2 were calculated, in a supercell of 65 atoms whose images lie 9.7 Å apart. There, at one mean-value k-point, away from Γ, VASP relaxed 28 defect structures with PBEsol, and then, with r²SCAN+rVV10, the best at each charge that the defect held. A relaxation stops, often at its first step in the second functional, once it is predicted to gain under 4 meV more in the first or 8 meV in the second, and that gain is counted. One that runs out of steps may have up to 50 meV left. The size correction (after Kumagai and Oba) uses a static permittivity of 27 to 83 by axis. Of two sites it is on the one that is lowest at a charge of +2, by 0.01 eV in PBEsol. Its other charges were started only there, and on another site its levels may differ.", "Where Cr has a partly filled d or f shell, its levels are less sure, since its structures and spins come from semilocal functionals, and a hybrid too can misplace such a shell.", "Only the nearest neighbours are listed, so longer bonds may be left out.", "The remaining notes are on the crystal's structure and ground state.", "The gap in r²SCAN+rVV10 is typically 20 to 30% too narrow, by our tests."], "caution": "Some of these results are doubtful; see the notes after them.", "values": {"host_band_gap_eV": 2.81, "stable_charges": [1, 0, -1], "transition_levels": [{"charges": "+1/0", "above_valence_band_eV": 0.02, "below_conduction_band_eV": 2.79}, {"charges": "0/-1", "above_valence_band_eV": 0.51, "below_conduction_band_eV": 2.31}]}, "structure": {"cell": {"a": 12.214, "b": 5.999, "c": 5.133, "beta": 109.71}, "sites": [["Pb", "4i", 0.2933, 0, 0.8368], ["Ti", "2a", 0, 0, 0], ["Ti", "4h", 0, 0.2591, 0.5], ["O", "4i", 0.0874, 0, 0.3974], ["O", "4i", 0.4022, 0, 0.5365], ["O", "8j", 0.0905, 0.2273, 0.8908]], "relaxed_in": "r²SCAN+rVV10", "starting_structure": "a calculated one, made by putting other elements into a structure from the Materials Project or the Crystallography Open Database and relaxing it with the learned potential PET-OMat"}, "ground_state": {"method": "r²SCAN+rVV10", "program": "our DFT code", "energy_above_hull_meV_per_atom": 39, "magnetic_order": "none"}, "notes_on_the_results": {"notes": ["VASP then ran HSE06 on five of the defect's structures and on the perfect cell, with the atoms held. Those are the states that were stable in r²SCAN or might become so, with any other spin that lay lowest in PBEsol but that neither of the two could hold, and the hybrid hasn't tested any other charge. The valence-band top is the perfect cell's highest level, moved by r²SCAN's step from its k-point to the true top, and the gap of 2.8 eV is HSE06's by our DFT code. These values leave out spin–orbit coupling, which narrows the ground state's gap by 0.06 eV.", "As the Fermi level rises through the gap, the defect's charge goes from +1 to 0, then −1. (+1/0) lies 0.02 eV above the valence-band top and 2.79 eV below the conduction-band bottom. (0/−1) lies 0.51 eV above the valence-band top and 2.31 eV below the conduction-band bottom.", "Counting from the valence-band top, the study from r²SCAN+rVV10's energies, in the same gap, has (+2/+1) at 0.05 eV; (+1/0) at 0.43 eV; (0/−1) at 0.80 eV.", "At a charge of +1, with one unpaired electron and 79% of the atoms' spin on one Cr, it has 6 O at 1.77 to 2.13 Å, where Ti had 6 O at 1.92 to 2.05 Å. At a charge of 0, with two unpaired electrons and 91% of the atoms' spin on one Cr, it has 6 O at 1.81 to 2.02 Å, where Ti had 6 O at 1.92 to 2.05 Å. At a charge of −1, with three unpaired electrons and 98% of the atoms' spin on one Cr, it has 6 O at 1.98 to 2.03 Å, where Ti had 6 O at 1.92 to 2.05 Å.", "In HSE06 some of the charge is in a band at a charge of −2, so that state is left out.", "At a charge of +2, HSE06 leaves a force of 0.8 eV/Å, net of any in the perfect cell, on an atom of a localised state that misses being stable by 0.35 eV, so that state might gain up to some tenths of an eV by relaxing.", "These further numbers aren't settled. A state at a charge of −2 isn't counted, since some of the charge is in a band. If it is counted, then by HSE06's own states, at +2, +1, 0, −1 and −2, (−1/−2) lies 0.21 eV below the conduction-band bottom. The energy of so spread an electron depends on the cell. At its one k-point, the perfect crystal's lowest empty level lies 0.05 eV above the conduction-band bottom, and the electron gains up to 0.15 eV by exchange with itself.", "The level (+1/0) lies so near the valence-band top that the charge +1 may not be stable. In such a compound of Pb and Ti, HSE06's gap may be too wide as well as too narrow, and the levels' depths err with it."]}, "run_times": {"this_property": ["Our DFT code, r²SCAN single point, 2 runs (13 atoms): 8 s (60 k-points) and 14 s (240 k-points) on 4 vCPUs (Intel Xeon 6975P-C).", "Our DFT code, r²SCAN single point with band energies, 3 runs (13 atoms): from 10 s (60 k-points, bands at 10 k-points) to 32 s (60 k-points, bands at 116 k-points) on 4 vCPUs, summing to 56 s.", "Our DFT code, HSE06 single point (13 atoms, 60 k-points): 39 s on 16 vCPUs (AMD EPYC).", "Our DFT code, r²SCAN DFPT Γ-point phonons, permittivity and Born charges with their ground state (13 atoms, 84 k-points, further k-points of its own for the field's response): 1.9 min on 4 vCPUs (Intel Xeon Platinum 8488C).", "pydefect, finite-size charge corrections, 30 runs: 2 to 3 s each on 4 vCPUs (AMD EPYC), summing to 74 s.", "Its runs, timed or not, include those on the perfect crystal, and the semilocal search for the defect's structures."]}}